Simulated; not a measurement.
{"formula": "Cs2Cd2SeS2", "space_group": "C2/m", "property": "band gap", "method": {"name": "HSE06, without phonons or spin–orbit coupling, but for the values that name the coupling", "program": "dft", "known_error": "In our tests on 150 semiconductors to which it gave 1 to 4 eV, HSE06 missed the measured gap by 0.3 eV on average, and was up to about 1 eV too narrow in ionic ones."}, "notes": ["Coordinates of k are in the reciprocal axes of the conventional cell."], "structure": {"cell": {"a": 14.663, "b": 4.266, "c": 8.99, "beta": 126.8}, "sites": [["Cs", "4i", 0.4367, 0, 0.6433], ["Cd", "4i", 0.2001, 0, 0.0781], ["Se", "2a", 0, 0, 0], ["S", "4i", 0.1799, 0, 0.7632]], "relaxed_in": "r²SCAN+rVV10", "starting_structure": "a calculated one from the Alexandria database"}, "values": {"band_gap_eV": 1.91, "gap_type": "direct", "valence_top_at": "Γ", "conduction_bottom_at": "Γ", "least_direct_gap_eV": 1.91, "band_gap_with_spin_orbit_eV": 1.9}, "ground_state": {"method": "r²SCAN+rVV10", "program": "dft", "energy_above_hull_meV_per_atom": 59, "band_gap_eV": 1.36, "magnetic_order": "none"}, "notes_on_the_results": {"notes": ["The valence bands are as high at the zone-boundary point k = (1, 0, −0.5), to within 0.01 eV.", "The gap with spin–orbit coupling is HSE06's, less the 0.01 eV that the coupling takes from the gap in r²SCAN on this structure."]}, "run_times": {"this_property": ["HSE06 single point with band energies (7 atoms, 81 k-points, bands at 3 k-points): 27 s on 16 vCPUs (Intel Xeon).", "r²SCAN single point, 2 runs (7 atoms): 8 s (48 k-points) and 18 s (200 k-points) on 4 vCPUs (Intel Xeon).", "r²SCAN single point with band energies, 2 runs (7 atoms, 48 k-points): 9 s (bands at 10 k-points) and 21 s (bands at 88 k-points) on 4 vCPUs (Intel Xeon).", "r²SCAN+SOC single point with band energies (7 atoms, 48 k-points, with a search for the band edges over many further k-points): 5 s on 16 vCPUs (AMD EPYC).", "Together these used 12 vCPU-minutes.", "Of these, the runs added for a study of the band edges with spin–orbit coupling (methods run: r²SCAN, r²SCAN+SOC) used 5.1 vCPU-minutes.", "A calculation may also rest on runs that weren't added for it."]}}